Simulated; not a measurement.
{"formula": "TiTcCoSn", "space_group": "F-43m", "property": "Mössbauer parameters", "of": {"nucleus": "119Sn"}, "method": {"name": "r²SCAN", "program": "dft", "known_error": "In our tests its isomer shifts missed 27 measured ones by 0.12 mm/s on average, and its splittings were typically a quarter off, and too large for tin(II)."}, "notes": ["The parameters are for atoms at rest. Velocities are for the γ ray of 23.87 keV. The splitting has the sign of eQVzz, for the excited level's tabulated quadrupole moment Q of −132 mb (Stone, IAEA, INDC(NDS)-0833, 2021).", "The hyperfine field rests on the calculated magnetic order, leaves out its orbital and dipolar parts, and isn't given as a value. At Sb in Pd₂MnSb it was 15% too large (Phys. Rev. C 13, OSTI 7362589).", "The isomer shift is against CaSnO₃ or SnO₂, from the density at the nucleus by a straight line that is fitted to the measured shifts of 27 sites. How well it ranks similar crystals hasn't been tested.", "Spin–orbit coupling is left out, which can move the gradients at and beside Sn. In our tests it moved some heavy elements' by next to nothing, and Bi's in Bi₂Se₃ by over half.", "The gradients are those of the magnetic state, whose order, uneven filling of the orbitals or slight distortion can give a site a gradient or an asymmetry that the structure's symmetry forbids.", "The remaining notes are on the crystal's structure and ground state.", "r²SCAN puts the magnetic metals Cr, Fe and Co too low in energy beside many of their compounds, so one that has been made can seem unstable, most of all where that element is among its competing phases. r²SCAN puts grey tin, the reference for Sn, about 0.1 eV per atom too far below white tin, the metal (against the real difference in Mehl et al., arXiv:2010.07168). So a metal's formation energy can be about 0.1 eV too high for each Sn atom, as our fit to measured intermetallics also finds, with a wide scatter. That changes its energy above the hull only where elemental Sn is a competing phase.", "The ground state's two gaps alone don't show whether spin–orbit coupling has inverted the bands.", "r²SCAN can choose the wrong magnetic order, or give one to a crystal that really has none."], "caution": "The crystal's structure or ground state is in some doubt; see the notes after the results.", "values": {"sites": {"Sn": {"isomer_shift_mm_per_s": 1.22, "quadrupole_splitting_mm_per_s": 0.0, "Vzz_1e21_V_per_m2": 0.028, "asymmetry": 0, "Vzz_axis": "along ⟨111⟩ (along its bonds to Co and Tc)", "contact_hyperfine_field_T": null}}}, "structure": {"cell": {"a": 6.176}, "sites": [["Ti", "4a", 0, 0, 0], ["Tc", "4c", 0.25, 0.25, 0.25], ["Co", "4d", 0.75, 0.75, 0.75], ["Sn", "4b", 0.5, 0.5, 0.5]], "relaxed_in": "r²SCAN", "starting_structure": "a calculated one from the Open Quantum Materials Database"}, "ground_state": {"method": "r²SCAN", "program": "dft", "energy_above_hull_meV_per_atom": 47, "magnetic_order": "antiferromagnetic", "kind_of_order_is_decided_in_this_method": false}, "notes_on_the_results": {"notes": ["At Sn the calculation gives a contact hyperfine field of size 4.0 T.", "By Löwdin's projections, Sn's valence shell holds 1.30 s and 3.10 p electrons, of which the p orbital along the axis of Vzz holds 1.03 electrons, and the two across it 1.03 each on average. These counts move charge from anions to cations, so they compare only between sites with like neighbours, and to about 0.03 electron. In our tests an imbalance of under 0.2 electron followed the gradient poorly. In a few test crystals an s electron was worth about +3.6 mm/s of shift, and a p electron −0.4.", "The structure's symmetry would allow no gradient at Sn, but the magnetic order, or a distortion too slight to be shown, breaks that symmetry.", "The remaining notes are on the crystal's structure and ground state.", "The magnetic order is undecided, since the lowest states are too close to rank with confidence. Only some starts reach its moments, and DFT often gives such a metal moments that the real one lacks, so this one's may not be real.", "Calculated moments can open a gap as narrow as this crystal's in one that is really a metal, as r²SCAN's do in TaSe₂, though a real gap may also be wider."]}, "run_times": {"this_property": ["r²SCAN single point with electric field gradients, 2 runs (8 atoms, spin-polarised): 1.7 min (4,000 k-points) and 2.1 min (1,728 k-points) on 16 vCPUs.", "r²SCAN single point (8 atoms, 2,048 k-points, spin-polarised): 2.4 min on 16 vCPUs (Intel Xeon).", "Together these used 1.7 vCPU-hours."]}}